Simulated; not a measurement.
{"formula": "CaRh2B2", "space_group": "Fddd", "property": "electric field gradients and quadrupole couplings", "method": {"name": "r²SCAN", "program": "dft", "known_error": "In our tests on 74 crystals, 83 quadrupole couplings of various elements lay typically 10% from the measured ones, and within 25% four times in five, though small ones can be far off."}, "notes": ["The gradients are for atoms at rest. Vzz is the tensor's principal value of largest size. A coupling is the size of eQVzz/h, for the isotope's tabulated quadrupole moment Q (Stone, IAEA, INDC(NDS)-0833, 2021)."], "caution": "Some of these results are doubtful; see the notes after them.", "structure": {"origin_choice": 2, "cell": {"a": 5.923, "b": 9.224, "c": 10.514}, "sites": [["Ca", "8a", 0.125, 0.125, 0.125], ["Rh", "16g", 0.125, 0.125, 0.4946], ["B", "16f", 0.125, 0.4488, 0.125]], "relaxed_in": "r²SCAN", "starting_structure": "a measured one from the Crystallography Open Database"}, "values": {"sites": {"Ca": {"Vzz_1e21_V_per_m2": 2.62, "asymmetry": 0.01, "isotope": "43Ca", "quadrupole_coupling_size_MHz": 2.58, "highest_NQR_line_MHz": 0.554}, "Rh": {"Vzz_1e21_V_per_m2": 9.4, "asymmetry": 0.07}, "B": {"Vzz_1e21_V_per_m2": -1.14, "asymmetry": 0.97, "isotope": "11B", "quadrupole_coupling_size_MHz": 1.12, "highest_NQR_line_MHz": 0.639}}}, "ground_state": {"method": "r²SCAN", "program": "dft", "energy_above_hull_meV_per_atom": 0, "magnetic_order": "none"}, "notes_on_the_results": {"notes": ["By Löwdin's projections, B's p orbital along the axis of Vzz holds 0.90 electrons, and the two across it 0.80 each on average. These counts move charge from anions to cations, so they compare only between sites with like neighbours, and to about 0.03 electron. So small an imbalance says little about the gradient.", "At Ca and Rh, a coarser mesh of k-points may change the gradient by up to a quarter, or by 0.04 × 10²¹ V/m² where it is small.", "Where the asymmetry is near 1, Vzz's sign and axis say little."]}, "run_times": {"this_property": ["r²SCAN single point with electric field gradients, 2 runs (10 atoms): 5 s (1,372 k-points) and 21 s (2,880 k-points) on 16 vCPUs.", "r²SCAN single point (10 atoms, 9×9×9 k-mesh): 32 s on 4 vCPUs (Intel Xeon).", "Together these used 9.1 vCPU-minutes."]}}